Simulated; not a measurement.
{"formula": "Cs2Hg2I4Br2·H2O", "space_group": "Pc", "property": "relaxed structure and formation energy", "method": {"name": "r²SCAN+rVV10", "program": "dft"}, "notes": ["The values with spin–orbit coupling rest on a further run, with no atom moved. All the others leave it out.", "The hull is built from a list of measured and predicted phases of these elements, in the same method. Most of those were relaxed by a learned potential and then loosely by DFT, which in a few left the potential's cell as it was.", "A label such as Cs1 counts that element's sites, in the structure's order.", "Our list of phases has no other structure of this formula, so none was compared.", "The gap in r²SCAN+rVV10 is typically 20 to 30% too narrow, by our tests.", "With spin–orbit coupling a gap in r²SCAN+rVV10 is usually too narrow, so it needn't be nearer the real one than the gap without."], "caution": "Some of these results are doubtful; see the notes after them.", "values": {"formation_energy_eV_per_atom": -1.041, "energy_above_hull_meV_per_atom": 0, "cohesive_energy_eV_per_atom": 2.53, "band_gap_eV": 2.21, "gap_is_direct": true, "least_direct_gap_eV": 2.21, "density_g_per_cm3": 5.23, "volume_Å3_per_atom": 33.04, "magnetic_order": "none", "formation_energy_with_spin_orbit_eV_per_atom": -1.038, "band_gap_with_spin_orbit_eV": 2.01, "least_direct_gap_with_spin_orbit_eV": 2.01, "dimensions_of_bonding": 3, "is_polar": true, "nearest_neighbours_Å": {"O–H": 0.97, "H–Br": 2.58, "Hg–I": 2.66, "Hg–Br": 2.77, "Cs–O": 3.2}, "neighbours": {"Cs1": "1 O at 3.20 Å, 2 Br at 3.53 and 3.61 Å, 6 I at 3.87 to 4.28 Å and 1 Hg at 4.25 Å [1 more O at 4.20 Å]", "Cs2": "1 O at 3.27 Å, 3 Br (1 at 3.54, 1 at 3.64 and 1 at 3.85 Å), 6 I at 3.89 to 4.34 Å and 1 Hg at 4.27 Å", "Hg1": "2 I at 2.72 and 2.75 Å and 2 Br at 2.77 and 2.78 Å [HgI₂Br₂, with angles of 86 to 129°]", "Hg2": "3 I (1 at 2.66, 1 at 2.67 and 1 at 3.56 Å) and 2 Br at 2.97 and 3.16 Å [1 more Br at 3.73 Å]", "O": "2 H at 0.97 Å (104° apart) and 2 Cs at 3.20 and 3.27 Å (Cs–O–Cs 103°)", "H1": "1 O at 0.97 Å, facing 1 I at 3.13 Å (O–H···I 134°)", "H2": "1 O at 0.97 Å, facing 1 Br at 2.58 Å (O–H···Br 166°)", "I1, I2 and I4": "1 Hg at 2.66 to 2.75 Å and 3 Cs at 3.87 to 4.34 Å", "I3": "2 Hg at 2.67 and 3.56 Å and 3 Cs (1 at 3.89, 1 at 3.95 and 1 at 4.28 Å)", "Br1": "1 H at 2.58 Å (bonded to another atom), 2 Hg at 2.77 and 2.97 Å (Hg–Br–Hg 94°) and 2 Cs at 3.61 and 3.64 Å", "Br2": "2 Hg at 2.78 and 3.16 Å (90° apart) and 3 Cs (1 at 3.53, 1 at 3.54 and 1 at 3.85 Å)"}, "lowest_mixture_of_other_formulas": [{"formula": "Cs2HgI2Br2", "space_group": "P2_1/m", "share_of_atoms": 0.538, "formation_energy_eV_per_atom": -1.333, "structure_is_from": "our own calculations"}, {"formula": "H2O", "space_group": "R-3", "share_of_atoms": 0.231, "formation_energy_eV_per_atom": -1.067, "structure_is_from": "the Materials Project"}, {"formula": "HgI2", "space_group": "Cmc2_1", "share_of_atoms": 0.231, "formation_energy_eV_per_atom": -0.332, "structure_is_from": "the Materials Project"}], "energy_above_that_mixture_meV_per_atom": -1}, "measured": ["Measured at an unlisted temperature: a = 7.460 Å, b = 13.458 Å, c = 8.891 Å and β = 92.45° (Wu et al., Dalton Transactions, 2014; COD 7030760). The relaxed volume is 3.7% smaller. In the measured cell, the relaxed fractional coordinates put every atom but H within 0.10 Å of its measured place, and every H within 0.29 Å. A measured place of H is often rough, above all where it was found with X-rays, which hardly see H and put it too near the atom that it is bonded to.", "Measured: volume 34.30 Å³/atom (296 K, diffraction)."], "structure": {"cell": {"a": 7.374, "b": 13.279, "c": 8.786, "beta": 93.02}, "sites": [["Cs", "2a", 0, 0.1797, 0], ["Cs", "2a", 0.4647, 0.3009, 0.6386], ["Hg", "2a", 0.9228, 0.1375, 0.4939], ["Hg", "2a", 0.9187, 0.4383, 0.3486], ["O", "2a", 0.4304, 0.1882, 0.967], ["H", "2a", 0.4585, 0.1171, 0.9646], ["H", "2a", 0.4863, 0.2106, 0.0635], ["I", "2a", 0.2354, 0.0756, 0.3718], ["I", "2a", 0.2337, 0.4048, 0.2243], ["I", "2a", 0.6782, 0.448, 0.9866], ["I", "2a", 0.6975, 0.0338, 0.6775], ["Br", "2a", 0.7034, 0.2517, 0.2947], ["Br", "2a", 0.9871, 0.3159, 0.6544]], "relaxed_in": "r²SCAN+rVV10", "before_relaxation": {"source": "a measured one from the Crystallography Open Database", "space_group": "Pc", "cell": {"a": 7.46, "b": 13.458, "c": 8.891, "beta": 92.45}, "sites": [["Cs", "2a", 0, 0.1782, 0], ["Cs", "2a", 0.4621, 0.3046, 0.637], ["Hg", "2a", 0.916, 0.1406, 0.492], ["Hg", "2a", 0.9173, 0.4377, 0.352], ["O", "2a", 0.436, 0.1886, 0.9651], ["H", "2a", 0.4816, 0.1307, 0.9617], ["H", "2a", 0.488, 0.2213, 0.0363], ["I", "2a", 0.224, 0.0793, 0.3769], ["I", "2a", 0.2239, 0.4074, 0.2277], ["I", "2a", 0.6815, 0.4511, 0.9826], ["I", "2a", 0.6981, 0.0369, 0.6702], ["Br", "2a", 0.7043, 0.2517, 0.2936], ["Br", "2a", 0.9855, 0.3138, 0.6567]]}}, "notes_on_the_results": {"notes": ["DFT reaches this structure both by itself and after a learned potential has taken the relaxation's first steps. No distortion of lower symmetry was looked for, except any that an order of spins or orbitals brings, so the crystal may be unstable against one.", "Through its 2 I and 2 Br, Hg1 shares an edge with 1 Hg. Through its 3 I and 2 Br, Hg2 shares an edge with 1 Hg, and corners with 2 Hg (Hg–I–Hg 97°). That count leaves out Cs and O.", "The formation energy is relative to bcc Cs, solid Hg, O₂ molecules, H₂ molecules, solid I₂ and solid Br₂.", "No moments survive from a start with parallel spins.", "The band gap is direct, at Γ.", "Its band edges weren't searched for again with spin–orbit coupling, so its gap with that may be too wide."], "on_the_method": {"known_error": "On compounds with a large volume per atom in our tests, it missed measured formation enthalpies by 0.06 eV per atom and volumes by 1.7% on average. Its competing phases and elements may have used any of our builds. Put on one zero, their energies agreed within 0.13 meV per atom in nine of ten, but about one magnetic run in fifty ended in another state."}}, "run_times": {"relaxation_and_ground_state": ["The learned potential PET-MAD, first guess at the structure, which DFT may not use (26 atoms): 22 s on 4 vCPUs (AMD EPYC).", "r²SCAN+rVV10 single point, 3 runs (26 atoms): from 20 s (12 k-points, spin-polarised) to 23 s (48 k-points) on 16 vCPUs (AMD EPYC), summing to 65 s.", "r²SCAN+rVV10 single point (26 atoms, 8 k-points): 19 s on 4 vCPUs (AMD EPYC).", "r²SCAN+rVV10 relaxation, 2 runs (26 atoms): 26 s (8 k-points, 7 steps) and 36 s (12 k-points, 10 steps) on 16 vCPUs (AMD EPYC).", "r²SCAN+rVV10 single point with band energies, 2 runs (26 atoms, 12 k-points): 15 s (bands at 5 k-points) and 44 s (bands at 56 k-points) on 16 vCPUs (AMD EPYC).", "r²SCAN+rVV10+SOC single point with band energies (26 atoms, 8 k-points, bands at 10 k-points): 46 s on 16 vCPUs (AMD EPYC).", "Together these used 65 vCPU-minutes."]}}